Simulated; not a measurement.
{"formula": "Au6Zn2Ga", "space_group": "C2/m", "property": "relaxed structure and formation energy", "method": {"name": "r²SCAN", "program": "dft", "known_error": "On alloys and other crystals with few anions or none in our tests, it missed measured formation enthalpies by 0.05 eV per atom and volumes by 1.5% on average. Its competing phases and elements may have used any of our builds. Put on one zero, their energies agreed within 0.13 meV per atom in nine of ten, but about one magnetic run in fifty ended in another state."}, "notes": ["A learned potential took the relaxation's first steps, and DFT finished it. No distortion of lower symmetry was looked for, except any that an order of spins or orbitals brings, so the crystal may be unstable against one.", "The values with spin–orbit coupling rest on a further run, with no atom moved. All the others leave it out.", "The hull is built from a list of measured and predicted phases of these elements, in the same method. Most of those were relaxed by a learned potential and then loosely by DFT, which in a few left the potential's cell as it was.", "In our tests the cohesive energies of 22 transition metals missed by 0.4 eV per atom on average, and a compound carries its elements' errors in proportion.", "The states at the Fermi level are averaged over about 0.1 eV.", "A label such as Au1 counts that element's sites, in the structure's order.", "The formation energy is relative to fcc Au, hcp Zn and α-Ga."], "values": {"formation_energy_eV_per_atom": -0.128, "energy_above_hull_meV_per_atom": 46, "cohesive_energy_eV_per_atom": 3.05, "band_gap_eV": 0.0, "states_at_fermi_level_per_eV_per_atom": 0.28, "unenhanced_sommerfeld_coefficient_mJ_per_K2_per_mol_of_atoms": 0.66, "density_g_per_cm3": 15.26, "volume_Å3_per_atom": 16.72, "magnetic_order": "none", "formation_energy_with_spin_orbit_eV_per_atom": -0.135, "band_gap_with_spin_orbit_eV": 0.0, "states_at_fermi_level_with_spin_orbit_per_eV_per_atom": 0.28, "dimensions_of_bonding": 3, "is_polar": false, "nearest_neighbours_Å": {"Au–Ga": 2.61, "Au–Zn": 2.71}, "neighbours": {"Au1": "1 Ga at 2.61 Å, 3 Zn (2 at 2.76 and 1 at 2.83 Å) and 8 Au at 2.87 to 3.17 Å [cuboctahedron]", "Au2": "3 Zn (2 at 2.71 and 1 at 2.75 Å) and 9 Au at 2.87 to 2.98 Å [cuboctahedron]", "Au3": "3 Ga (2 at 2.64 and 1 at 3.10 Å), 4 Zn (1 at 2.71, 2 at 2.95 and 1 at 3.16 Å) and 5 Au (2 at 2.87, 1 at 2.96 and 2 at 2.97 Å)", "Zn": "10 Au at 2.71 to 3.16 Å and 2 Ga at 3.15 Å [cuboctahedron]", "Ga": "8 Au (2 at 2.61, 4 at 2.64 and 2 at 3.10 Å) and 4 Zn at 3.15 Å [distorted cuboctahedron]"}, "lowest_mixture_of_other_formulas": [{"formula": "Au3Zn", "space_group": "Cmce", "share_of_atoms": 0.556, "formation_energy_eV_per_atom": -0.149, "structure_is_from": "the Materials Project"}, {"formula": "AuGa", "space_group": "Pnma", "share_of_atoms": 0.222, "formation_energy_eV_per_atom": -0.219, "structure_is_from": "the Materials Project"}, {"formula": "Au5Zn3", "space_group": "Ibam", "share_of_atoms": 0.222, "formation_energy_eV_per_atom": -0.192, "structure_is_from": "the Materials Project"}], "energy_above_that_mixture_meV_per_atom": 46}, "structure": {"cell": {"a": 9.109, "b": 4.06, "c": 8.364, "beta": 103.41}, "sites": [["Au", "4i", 0.0174, 0, 0.3157], ["Au", "4i", 0.3396, 0, 0.4363], ["Au", "4i", 0.3495, 0, 0.0851], ["Zn", "4i", 0.3013, 0, 0.7529], ["Ga", "2a", 0, 0, 0]], "relaxed_in": "r²SCAN", "before_relaxation": {"source": "a calculated one from the Alexandria database", "space_group": "C2/m", "cell": {"a": 9.086, "b": 4.163, "c": 8.433, "beta": 102.75}, "sites": [["Au", "4i", 0.014, 0, 0.3178], ["Au", "4i", 0.3376, 0, 0.4372], ["Au", "4i", 0.3479, 0, 0.0879], ["Zn", "4i", 0.3052, 0, 0.7559], ["Ga", "2a", 0, 0, 0]]}}, "notes_on_the_results": {"notes": ["Another structure of this formula, one from Alexandria in space group C2/c, lies 13 meV per atom below the crystal. That structure has a formation energy of −0.141 eV per atom and 16.8 Å³ per atom, and is listed with 18 atoms in its primitive cell. On its own mesh of k-points, that structure's gap is zero in r²SCAN.", "No lower state came from starting with parallel spins."]}, "run_times": {"relaxation_and_ground_state": ["The learned potential PET-MAD, first guess at the structure, which DFT may not use (9 atoms): 16 s on 4 vCPUs (AMD EPYC).", "r²SCAN single point, 4 runs (9 atoms): from 8 s (200 k-points, light settings) to 34 s (200 k-points, spin-polarised, light settings) on 4 vCPUs, summing to 78 s.", "r²SCAN single point (9 atoms, 576 k-points): 11 s on 16 vCPUs (Intel Xeon).", "r²SCAN relaxation, 2 runs (9 atoms): 22 s (288 k-points, 10 steps) and 34 s (576 k-points, 7 steps) on 16 vCPUs (Intel Xeon).", "r²SCAN single point with band energies (9 atoms, 300 k-points, bands at 390 k-points): 15 s on 16 vCPUs (AMD EPYC).", "r²SCAN single point with density of states (9 atoms, 144 k-points, 1,152-point k-mesh for the density of states): 20 s on 16 vCPUs (Intel Xeon).", "r²SCAN+SOC single point with density of states (9 atoms, 144 k-points, 1,152-point k-mesh for the density of states): 29 s on 16 vCPUs (AMD EPYC).", "Together these used 41 vCPU-minutes."]}}